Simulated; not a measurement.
{"material": "amorphous SiO₂/largely crystalline HfO₂ with an oxide layer of 75% Li and 25% Eu", "family": "dipole layers between amorphous silica and largely crystalline hafnia", "design": {"dopant": "Li", "codopant": "Eu", "share": 25}, "added_cations_1e14_per_cm2": {"Eu": 1.81, "Li": 5.44}, "method": "Learned potentials made this structure. NEP89 quenched the two films, and PET-MAD relaxed them, and then, with every mass set to 25 u, melted the middle of the stack at 5000 K, held it at 3200 K for 4.5 ps, cooled it to 1400 K in 9 ps and then to 100 K, and relaxed it. r²SCAN in VASP at 420 eV (PAW, Γ point, dipole correction) then relaxed it for up to 12 steps, towards 0.12 eV/Å. Atoms tagged 0 stayed where the potentials put them, and those tagged 2 moved as one body. A threshold shift is the vacuum step of a blank, which is the same stack with a layer of HfO₂, less this stack's. The learned potential is poor for open 4f shells, so it melted Y in place of Eu, and only the DFT relaxation tells the two apart. There Eu is trivalent, with its 4f electrons held in the core, so their levels are left out of the gap. Our DFT code has no PAW file of Eu, Gd or Yb with 4f in the core, so VASP calculated these cells. The undoped ones are our DFT code's.", "check_against_measurements": "This method missed its check: for six elements, differences between mean shifts were 0.32 V off, where 0.25 was allowed and predicting no change gives 0.44. That supports a large change's direction, and not its size. The other quantities are unchecked. No measured shift was compared for Eu. No measured shift was compared for Li.", "limits": "There is no silicon channel, gate metal or fixed charge, and the layer was put at the interface by hand. The potentials have no explicit long-range electrostatics. PET-MAD's energies favour large dipoles more than r²SCAN's do, so it probably exaggerates differences between layers. The slab's free faces can set its gap. The melt's height is fixed by an assumed volume for each oxide, which the added thickness mostly repeats.", "note": "This is one small glass. Its step scatters from glass to glass by 0.6 to 1.2 V, depending on the layer, so only the mean of many is a prediction. A state's shares are of its weight inside VASP's PAW spheres, and another division would give other shares.", "zero_of_the_shifts": "The blank only adds HfO₂ to HfO₂, which should shift nothing, yet its vacuum step lies 0.26 ± 0.05 V from that of the stack with no layer, for an unknown cause. So the zero of these shifts is unsure by about that much, and those from the blank were mostly more negative than the measured ones.", "threshold_shift_of_all_cells_V": {"mean": -0.708, "standard_error": 0.075, "cells": 128, "mean_from_the_stack_with_no_layer": -0.443}, "r2SCAN": {"vacuum_step_hafnia_less_silica_eV": -0.697, "slab_gap_eV": 4.476, "highest_filled_state_shares": {"O": 0.95, "Si": 0.0, "Hf": 0.05, "Li": 0.0, "Eu": 0.0}, "lowest_empty_state_shares": {"O": 0.14, "Si": 0.0, "Hf": 0.85, "Li": 0.0, "Eu": 0.0}, "threshold_shift_V": -0.93, "largest_force_left_eV_per_angstrom": 0.065, "dopants": {"Eu": {"effective_coordination_number": 4.72, "oxygen_bond_angstrom": 2.322, "share_of_its_oxygens_on_Si": 0.7, "share_of_its_oxygens_on_Hf": 0.5}, "Li": {"effective_coordination_number": 2.71, "oxygen_bond_angstrom": 1.944, "share_of_its_oxygens_on_Si": 0.69, "share_of_its_oxygens_on_Hf": 0.56}}, "Si_O_Si_bridges": 39, "oxygens_on_one_Si": 18, "O_O_bonds": 0}, "structure_from_the_learned_potentials": {"cell_angstrom": [10.5, 10.5, 28.0], "elements": "O O O Si O Si Si Si O O O O O O Si O Si Si O O O O O O Si O Si O O Si Si Si O Si O O O Si Si O O O O O O O O Si O O O Si O Si O O O O O O Si O Si O Si O Si O Si O Si O O O O O O O Hf O O O O O O Hf Hf Hf O Hf O Hf O O Hf O O O O O O O O O O Hf O O Hf O O O O Hf O Hf Hf O O O O Hf O Hf O O Hf O O O Hf Hf O O Hf Hf Hf Hf O Hf Hf O O Hf Li O Li Eu O Li O Li Li O O O Li Eu", "tags": "10100011111111100111100011000101010111110011101110101110000000100111000011211211212212221111122212121121122211221111222221211221111121222221222111111111111111", "positions_angstrom": [[5.964, 9.617, 9.91], [4.009, 0.845, 5.732], [0.27, 0.284, 13.178], [4.506, 9.771, 5.846], [3.148, 3.468, 6.199], [2.521, 4.906, 6.795], [2.932, 5.013, 9.72], [9.19, 2.955, 9.261], [5.271, 9.61, 12.395], [9.364, 6.608, 12.158], [10.493, 3.091, 13.69], [8.367, 1.713, 17.611], [5.956, 4.916, 9.938], [2.693, 7.347, 17.549], [2.482, 8.763, 16.832], [4.399, 2.02, 8.092], [7.486, 9.611, 6.038], [4.001, 2.102, 9.687], [3.282, 0.12, 13.434], [3.087, 0.941, 10.24], [7.814, 8.812, 11.754], [7.993, 0.663, 5.897], [10.472, 0.589, 6.281], [8.596, 8.468, 5.624], [6.22, 8.892, 11.355], [9.889, 8.402, 10.327], [9.773, 7.464, 6.18], [3.448, 8.718, 5.135], [9.188, 4.302, 8.309], [3.324, 1.467, 14.348], [3.411, 1.947, 6.794], [9.652, 6.688, 13.79], [0.634, 7.739, 5.29], [0.214, 1.571, 14.131], [2.069, 1.305, 7.452], [2.071, 7.822, 12.09], [3.636, 6.298, 10.502], [8.737, 7.596, 11.074], [5.625, 3.507, 13.719], [7.928, 3.164, 10.276], [2.666, 6.396, 6.087], [0.243, 10.16, 8.677], [9.529, 1.13, 15.284], [1.446, 5.565, 10.278], [1.784, 1.729, 14.826], [9.349, 5.873, 6.107], [5.482, 2.249, 10.334], [2.146, 7.045, 10.71], [1.756, 8.035, 9.465], [8.902, 1.745, 8.175], [3.226, 3.506, 10.13], [9.834, 4.478, 6.82], [7.87, 6.755, 9.996], [6.422, 3.505, 10.674], [10.471, 2.707, 10.159], [1.863, 9.152, 6.976], [10.144, 7.732, 7.756], [6.03, 9.548, 5.265], [9.42, 3.087, 6.015], [0.948, 4.583, 6.969], [9.185, 1.55, 6.575], [3.348, 5.159, 8.153], [6.255, 6.496, 9.967], [7.209, 9.273, 7.601], [2.166, 7.961, 5.861], [6.258, 3.738, 12.25], [0.281, 8.542, 9.007], [0.576, 6.024, 14.113], [1.078, 0.036, 7.337], [4.611, 9.432, 7.444], [5.838, 8.989, 8.399], [5.655, 7.423, 8.787], [0.86, 9.275, 16.766], [5.811, 7.283, 11.364], [1.647, 4.394, 22.812], [6.719, 2.716, 14.609], [5.636, 7.74, 14.472], [4.086, 0.885, 22.862], [7.298, 1.278, 15.796], [0.244, 6.108, 17.097], [1.682, 2.648, 20.856], [3.002, 4.292, 15.942], [1.646, 0.894, 22.809], [6.899, 7.889, 22.813], [0.598, 0.97, 19.093], [5.524, 4.388, 21.339], [0.276, 4.391, 21.337], [8.192, 6.138, 22.437], [8.152, 4.56, 18.506], [4.611, 0.755, 17.636], [3.166, 9.891, 17.808], [1.539, 6.139, 18.684], [7.801, 7.081, 16.86], [4.089, 4.387, 22.863], [5.524, 0.887, 21.34], [9.337, 0.89, 22.865], [3.42, 2.278, 18.043], [1.684, 9.639, 20.855], [0.473, 7.855, 19.174], [9.34, 4.389, 22.862], [6.244, 10.181, 16.932], [8.34, 7.729, 19.129], [9.655, 2.642, 21.047], [0.561, 2.653, 17.064], [4.177, 2.687, 13.664], [8.19, 9.637, 22.438], [9.66, 9.642, 21.049], [4.407, 2.637, 21.049], [6.653, 6.304, 15.334], [5.673, 4.348, 19.214], [6.934, 6.14, 20.854], [9.658, 6.14, 21.043], [3.088, 8.811, 15.318], [6.955, 6.171, 18.647], [5.696, 5.627, 17.003], [7.165, 2.936, 18.774], [8.189, 2.639, 22.44], [4.409, 9.636, 21.047], [6.935, 9.634, 20.856], [6.899, 4.391, 22.81], [1.648, 7.888, 22.806], [5.059, 9.626, 14.409], [1.685, 6.136, 20.85], [1.609, 2.867, 18.762], [2.915, 4.64, 18.682], [4.409, 6.137, 21.046], [0.273, 0.893, 21.339], [5.902, 0.76, 19.231], [6.923, 10.391, 14.428], [9.77, 8.27, 14.18], [10.171, 0.797, 17.289], [4.311, 4.138, 17.353], [9.34, 7.887, 22.859], [5.899, 2.533, 17.156], [0.276, 7.888, 21.334], [5.527, 7.886, 21.34], [2.94, 6.136, 22.435], [2.939, 2.639, 22.438], [4.089, 7.886, 22.863], [9.656, 7.802, 17.568], [2.94, 9.636, 22.437], [6.932, 2.638, 20.857], [6.896, 0.888, 22.81], [7.092, 9.396, 18.747], [3.713, 10.458, 11.611], [5.439, 5.024, 14.245], [1.217, 1.332, 10.109], [1.37, 8.959, 13.778], [8.376, 5.928, 14.438], [4.886, 6.486, 12.967], [8.878, 9.721, 17.628], [8.644, 9.703, 13.573], [10.48, 3.643, 11.809], [0.455, 4.416, 19.276], [5.783, 7.941, 19.113], [4.335, 0.894, 15.535], [1.625, 9.676, 19.074], [0.922, 4.392, 15.481]]}, "structure_after_r2SCAN": {"cell_angstrom": [10.5, 10.5, 28.0], "elements": "O O O Si O Si Si Si O O O O O O Si O Si Si O O O O O O Si O Si O O Si Si Si O Si O O O Si Si O O O O O O O O Si O O O Si O Si O O O O O O Si O Si O Si O Si O Si O Si O O O O O O O Hf O O O O O O Hf Hf Hf O Hf O Hf O O Hf O O O O O O O O O O Hf O O Hf O O O O Hf O Hf Hf O O O O Hf O Hf O O Hf O O O Hf Hf O O Hf Hf Hf Hf O Hf Hf O O Hf Li O Li Eu O Li O Li Li O O O Li Eu", "tags": "10100011111111100111100011000101010111110011101110101110000000100111000011211211212212221111122212121121122211221111222221211221111121222221222111111111111111", "positions_angstrom": [[5.927, 9.649, 9.899], [4.009, 0.845, 5.732], [0.277, 0.439, 13.233], [4.506, 9.771, 5.846], [3.148, 3.468, 6.199], [2.521, 4.906, 6.795], [2.94, 5.04, 9.726], [9.178, 2.957, 9.261], [5.288, 9.714, 12.43], [9.327, 6.753, 12.262], [10.547, 3.27, 13.657], [8.358, 2.009, 17.657], [5.939, 4.948, 9.99], [2.675, 7.612, 17.615], [2.483, 9.025, 16.881], [4.399, 2.02, 8.092], [7.486, 9.611, 6.038], [3.99, 2.123, 9.688], [3.348, 0.331, 13.465], [3.07, 0.959, 10.233], [7.788, 8.909, 11.748], [7.993, 0.663, 5.897], [10.472, 0.589, 6.281], [8.596, 8.468, 5.624], [6.193, 8.975, 11.367], [9.872, 8.411, 10.327], [9.773, 7.464, 6.18], [3.448, 8.718, 5.135], [9.188, 4.302, 8.309], [3.356, 1.672, 14.383], [3.411, 1.947, 6.794], [9.617, 6.902, 13.885], [0.634, 7.739, 5.29], [0.242, 1.754, 14.154], [2.069, 1.305, 7.452], [2.153, 7.909, 12.084], [3.67, 6.344, 10.453], [8.703, 7.669, 11.115], [5.673, 3.689, 13.749], [7.897, 3.157, 10.24], [2.666, 6.396, 6.087], [0.243, 10.16, 8.677], [9.55, 1.377, 15.324], [1.477, 5.593, 10.352], [1.809, 1.923, 14.845], [9.349, 5.873, 6.107], [5.448, 2.289, 10.376], [2.191, 7.096, 10.722], [1.742, 8.034, 9.456], [8.902, 1.745, 8.175], [3.211, 3.527, 10.128], [9.834, 4.478, 6.82], [7.834, 6.783, 10.079], [6.418, 3.531, 10.698], [10.464, 2.719, 10.157], [1.863, 9.152, 6.976], [10.144, 7.732, 7.756], [6.03, 9.548, 5.265], [9.42, 3.087, 6.015], [0.948, 4.583, 6.969], [9.185, 1.55, 6.575], [3.348, 5.159, 8.153], [6.212, 6.533, 10.019], [7.209, 9.273, 7.601], [2.166, 7.961, 5.861], [6.329, 3.763, 12.277], [0.268, 8.544, 9.013], [0.639, 6.432, 14.172], [1.078, 0.036, 7.337], [4.611, 9.432, 7.444], [5.838, 8.989, 8.399], [5.655, 7.423, 8.787], [0.858, 9.525, 16.782], [5.768, 7.369, 11.393], [1.616, 4.685, 22.828], [6.74, 2.928, 14.694], [5.684, 7.951, 14.533], [4.055, 1.176, 22.878], [7.291, 1.488, 15.863], [0.214, 6.417, 17.131], [1.651, 2.938, 20.871], [3.063, 4.518, 15.906], [1.615, 1.185, 22.824], [6.868, 8.18, 22.828], [0.567, 1.256, 19.123], [5.492, 4.679, 21.354], [0.244, 4.682, 21.352], [8.161, 6.428, 22.452], [8.097, 4.827, 18.564], [4.587, 1.035, 17.671], [3.157, 10.169, 17.844], [1.481, 6.428, 18.715], [7.782, 7.335, 16.889], [4.058, 4.678, 22.878], [5.492, 1.177, 21.356], [9.305, 1.181, 22.88], [3.401, 2.551, 18.088], [1.653, 9.93, 20.87], [0.419, 8.14, 19.195], [9.308, 4.68, 22.878], [6.236, 10.458, 16.994], [8.298, 8.012, 19.135], [9.624, 2.933, 21.062], [0.576, 2.908, 17.092], [4.21, 2.9, 13.708], [8.159, 9.928, 22.454], [9.629, 9.933, 21.064], [4.376, 2.928, 21.065], [6.683, 6.502, 15.381], [5.622, 4.624, 19.236], [6.902, 6.43, 20.869], [9.627, 6.43, 21.059], [3.116, 9.029, 15.375], [6.928, 6.444, 18.67], [5.699, 5.848, 17.01], [7.109, 3.201, 18.804], [8.158, 2.93, 22.455], [4.377, 9.927, 21.062], [6.904, 9.924, 20.871], [6.867, 4.682, 22.825], [1.617, 8.179, 22.822], [5.073, 9.827, 14.44], [1.653, 6.427, 20.866], [1.591, 3.154, 18.796], [2.839, 4.918, 18.62], [4.378, 6.428, 21.062], [0.241, 1.184, 21.355], [5.872, 1.06, 19.264], [6.904, 10.633, 14.468], [9.628, 8.487, 14.266], [10.146, 1.086, 17.332], [4.296, 4.386, 17.377], [9.309, 8.178, 22.875], [5.867, 2.791, 17.192], [0.244, 8.179, 21.35], [5.496, 8.177, 21.355], [2.908, 6.427, 22.45], [2.907, 2.929, 22.453], [4.057, 8.177, 22.879], [9.623, 8.098, 17.583], [2.909, 9.926, 22.452], [6.901, 2.928, 20.872], [6.864, 1.179, 22.825], [7.067, 9.668, 18.787], [3.75, 10.589, 11.661], [5.532, 5.235, 14.207], [1.19, 1.32, 10.143], [1.343, 9.02, 13.839], [8.454, 6.031, 14.591], [4.899, 6.7, 13.07], [8.848, 10.016, 17.643], [8.61, 9.95, 13.597], [10.563, 3.739, 11.759], [0.429, 4.694, 19.3], [5.759, 8.22, 19.14], [4.351, 1.104, 15.585], [1.571, 9.955, 19.088], [0.938, 4.64, 15.478]]}, "run_times": ["melt and quench of 2 cells with the learned potential PET-MAD, 64 runs (158 atoms): 2,385 to 8,023 s each on 4 vCPUs (AMD EPYC, Intel Xeon).", "r²SCAN relaxation in VASP, 128 runs (158 atoms): 841 to 3,343 s each on 16 vCPUs (AMD EPYC, Intel Xeon).", "HSE06 single point in VASP, 4 runs (158 atoms): 1,158 to 1,667 s each on 16 vCPUs (AMD EPYC, Intel Xeon)."]}